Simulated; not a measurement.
{"formula": "Y5Co2Ge", "space_group": "I4/mcm", "property": "electric field gradients and quadrupole couplings", "method": {"name": "r²SCAN", "program": "dft", "known_error": "In our tests on 74 crystals, none a known magnet or with a U, 83 quadrupole couplings lay typically 10% from the measured ones, but small ones can be far off, and in four salts with nearly degenerate d orbitals Fe's Mössbauer splittings were mostly 1.6 to 3 times too large."}, "notes": ["The gradients are for atoms at rest. Vzz is the tensor's principal value of largest size. A coupling is the size of eQVzz/h, for the isotope's tabulated quadrupole moment Q (Stone, IAEA, INDC(NDS)-0833, 2021). A site's number counts its element's sites in the structure's order.", "The remaining notes are on the crystal's structure and ground state.", "r²SCAN puts the magnetic metals Cr, Fe and Co too low in energy beside many of their compounds, so one that has been made can seem unstable, most of all where that element is among its competing phases.", "r²SCAN can give a metal moments that are too large, or that the real one lacks, and can choose the wrong order."], "caution": "Some of these results are doubtful; see the notes after them.", "values": {"sites": {"Y1": {"Vzz_1e21_V_per_m2": 7.41, "asymmetry": 0.35}, "Y2": {"Vzz_1e21_V_per_m2": -2.24, "asymmetry": 0.33}, "Co": {"Vzz_1e21_V_per_m2": 1.4, "asymmetry": 0.55, "Vzz_axis": "at right angles to c", "isotope": "59Co", "quadrupole_coupling_size_MHz": 14.2, "highest_NQR_line_MHz": 2.94}, "Ge": {"Vzz_1e21_V_per_m2": 2.25, "asymmetry": 0.04, "isotope": "73Ge", "quadrupole_coupling_size_MHz": 10.7, "highest_NQR_line_MHz": 1.78}}}, "structure": {"cell": {"a": 7.437, "c": 13.758}, "sites": [["Y", "4c", 0, 0, 0], ["Y", "16l", 0.1697, 0.6697, 0.1411], ["Co", "8h", 0.3931, 0.8931, 0], ["Ge", "4a", 0, 0, 0.25]], "relaxed_in": "r²SCAN", "starting_structure": "a calculated one from the Alexandria database"}, "ground_state": {"method": "r²SCAN", "program": "dft", "energy_above_hull_meV_per_atom": 50, "magnetic_order": "antiferromagnetic"}, "notes_on_the_results": {"notes": ["By Löwdin's projections, Co's d orbitals hold 7.85 electrons, and dxy + dx²−y² − (dxz + dyz)/2 − dz² is +0.19, with z along the axis of Vzz. These counts move charge from anions to cations, so they compare only between sites with like neighbours, and to about 0.03 electron. A positive imbalance makes Vzz more positive, but uneven p orbitals, which aren't counted, often outweigh it.", "At Y1, Y2 and Ge, a coarser mesh of k-points may change the gradient by up to a quarter, or by 0.04 × 10²¹ V/m² where it is small.", "The gradients are those of the magnetic state, whose order, uneven filling of the orbitals or slight distortion can give a site a gradient or an asymmetry that the structure's symmetry forbids. Where it makes a site's atoms differ, the largest is given. Vzz runs from −1.06 to +1.40 at Co and from −2.24 to −2.06 at Y2. An NQR line leaves out the hyperfine field of that order, which would split it."]}, "run_times": {"this_property": ["r²SCAN single point with electric field gradients, 2 runs (32 atoms, spin-polarised): 75 s (72 k-points) and 2.3 min (128 k-points) on 16 vCPUs (AMD EPYC).", "r²SCAN single point (32 atoms, 128 k-points, spin-polarised): 2.6 min on 16 vCPUs (AMD EPYC).", "Together these used 99 vCPU-minutes."]}}